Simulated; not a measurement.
{"material": "ZrO2 with Al on 12.5% of the cation sites and compensating vacancies on 3.12% of the O sites, with the dopants filling adjacent cation planes in turn, normal to the polar phase's b axis, stress-free", "series": ["ZrO2 with 4 Al on cation sites and 2 anion vacancies, in a cell of 32 formula units, stress-free: the dopants' arrangement changes", "ZrO2 with 2n Al on cation sites and n anion vacancies, in a cell of 32 formula units, with the dopants filling adjacent cation planes in turn, normal to the polar phase's b axis, stress-free: the number n changes", "ZrO2 with 4 X on cation sites and 2 anion vacancies, in a cell of 32 formula units, with the dopants filling adjacent cation planes in turn, normal to the polar phase's b axis, stress-free: the element X changes"], "method": "Plane-wave PAW DFT in our DFT code, with static nuclei, in a neutral periodic cell of 32 formula units, Zr28Al4O62. Structures were searched with the learned potential PET-MAD, which also proposed the steps, and relaxed on r²SCAN+rVV10's forces at the k-point (¼, ¼, ¼). Values in r²SCAN, PBEsol and LDA are each relaxed again in that functional, on its own lattice, and HSE06's are single points on the r²SCAN+rVV10 structures. Energies, gaps and charges are taken on four k-points that include Γ, after a search for lower electronic states, which also tries spin in the main method, and in the others if the gap is narrow. A gap is between the last filled and the first empty level there, a defect's included. The smooth cutoff is centred at 570 eV, or 510 eV in HSE06. The cell's edges are free and its angles held, but for the monoclinic phase's own. The polar phase's long axis is a, its polar and spacer layers alternate along b, and its polar axis is c. Space groups are those of the pure oxides. Each phase was tested for a plateau by relaxing its atoms further, towards 0.001 eV/Å, and then its cell if they moved, and any fall of over 0.5 meV per formula unit was kept. Coordinations are Hoppe's effective ones, with their weighted bond lengths. PET-MAD tried each compensating vacancy or guest anion on each site in turn, separately in each stress-free phase. With several such vacancies that reaches only a few of their arrangements, so a phase's lowest one may lie several to tens of meV per formula unit under the one that is given. The search for the tetragonal phase leans against forms in which Hf and Zr lose their eighth bond, and of two searches for a sevenfold phase, one that keeps it whole is preferred to one that half collapses. Two cells' levels are lined up by the mean electrostatic potential at their O atoms. There is no vibrational, surface or interface energy.", "known_errors": ["The checks against measurements give mean differences, for r²SCAN+rVV10 unless another method is named. Our marks were set beforehand. A value's is in brackets, and changes between compositions or stresses have to be within 50% of their size, with 80% going the right way.", "The polar phase's lattice constants, against measured ones of HfO2 with Ce, Y or Zr and of ZrO2: 0.6% off on 16 values (mark 1%). This met our marks.", "The HSE06 gap, against a film of Hf0.5Zr0.5O2: 6% too high on 1 value (mark 10%). This met our marks.", "The tetragonal phase's energy over the monoclinic's at 0 K, against the heats of that change in hot HfO2 and ZrO2: 28% too high on 2 values (mark 30%); the change is 98% off. This missed our marks.", "Whether the dopants with which one lab found a high remanent polarisation (Y, La, Sr, Ba, Nd, Sm and Er) favour polar over monoclinic HfO2, at 6.25%, more than those with a low one (Al, Ga, In, Mg, Co and Ni): 42 of 42 pairs go the right way. This met our marks. The order within either group wasn't tested.", "Which way HfO2's phases move with more Y, Sr, Ba, Mg or Ce, against experiment: 5 of 6 go the right way. This met our marks. The wrong one is Mg's.", "Other dopants weren't checked, nor the effects of vacancies or strain.", "VASP's r²SCAN+rVV10 differs by 6% on 23 energies (of 36 meV per formula unit on average).", "In undoped crystals, on 33 energies (of 47 meV per formula unit on average), the differences from the RPA are 6% for r²SCAN+rVV10, 33% for r²SCAN, 13% for PBEsol, 35% for LDA and 50% for HSE06.", "A doped cell's stress-free phases are searched twice, the second time harder. So a lower form may remain.", "Another quasi-random arrangement of the dopants changed 84 energies between phases by 24% on average, and 28 meV per formula unit at most."], "doubts": ["Some of these results are doubtful; see the notes after them."], "energy_over_the_polar_phase_meV_per_formula_unit": {"monoclinic (P2₁/c)": {"r²SCAN+rVV10": -31.5, "r²SCAN": -48.7, "PBEsol": -47.6, "HSE06": -64.4, "methods_agree_on_the_sign": "yes among these, but the polar phase isn't kept in LDA"}, "antipolar orthorhombic (Pbca)": {"r²SCAN+rVV10": 17.4, "r²SCAN": 23.3, "PBEsol": 16.7, "HSE06": 27.0, "methods_agree_on_the_sign": "yes among these, but the polar phase isn't kept in LDA"}, "tetragonal (P4₂/nmc)": {"r²SCAN+rVV10": -31.6, "r²SCAN": -26.7, "PBEsol": -29.6, "HSE06": -26.1, "methods_agree_on_the_sign": "yes among these, but the polar phase isn't kept in LDA"}}, "lowest_of_these": {"r²SCAN+rVV10": "tetragonal or monoclinic (within 2 meV)", "r²SCAN": "monoclinic", "PBEsol": "monoclinic", "HSE06": "monoclinic"}, "changes": {"from": "ZrO2 with Al on 12.5% of the cation sites and compensating vacancies on 3.12% of the O sites, stress-free", "the polar phase's own energy, in meV per formula unit": {"r²SCAN+rVV10": -15.8, "r²SCAN": -13.5, "PBEsol": -12.3, "HSE06": -12.4, "methods_agree_on_the_sign": "yes among these, but the polar phase isn't kept in LDA"}, "the monoclinic (P2₁/c) phase's energy over the polar phase's, in meV per formula unit": {"r²SCAN+rVV10": -18.2, "r²SCAN": -25.0, "PBEsol": -17.3, "HSE06": -31.1, "methods_agree_on_the_sign": "yes among these, but the polar phase isn't kept in LDA", "note": "In the other case a cell that this rests on has partly collapsed towards another phase or variant."}, "the antipolar orthorhombic (Pbca) phase's energy over the polar phase's, in meV per formula unit": {"r²SCAN+rVV10": -19.2, "r²SCAN": -20.2, "PBEsol": -17.0, "HSE06": -20.2, "methods_agree_on_the_sign": "yes among these, but the polar phase isn't kept in LDA", "note": "In the other case a cell that this rests on has partly collapsed towards another phase or variant."}, "the tetragonal (P4₂/nmc) phase's energy over the polar phase's, in meV per formula unit": {"r²SCAN+rVV10": 5.0, "PBEsol": 2.0, "methods_agree_on_the_sign": "too close to tell among these, but the polar phase isn't kept in LDA", "note": "In the other case the tetragonal cell has lost many of its eighth bonds, and a cell that this rests on has partly collapsed towards another phase or variant."}, "the polar phase's gap, in eV": {"r²SCAN+rVV10": -0.11, "r²SCAN": -0.13, "PBEsol": -0.12, "HSE06": -0.1, "methods_agree_on_the_sign": "yes among these, but the polar phase isn't kept in LDA", "note": "In the other case a cell that this rests on has partly collapsed towards another phase or variant."}, "the polar phase's last filled and first empty levels, in eV": {"HSE06": [-0.02, -0.11]}}, "phases": {"polar orthorhombic (Pca2₁)": {"search": "PET-MAD relaxed 323 starts, of which 143 kept this phase, and r²SCAN+rVV10 refined 18.", "r²SCAN+rVV10": {"a_b_c_A": [5.221, 5.02, 5.066], "volume_per_cation_site_A3": 33.19, "by_element": {"Al": {"coordination": 4.5, "bond_A": 1.841, "bader_charge_e": 2.58}, "Zr": {"coordination": 6.4, "bond_A": 2.135, "bader_charge_e": 2.69}, "O": {"coordination": 3.0, "bond_A": 2.085, "bader_charge_e": -1.38}}, "mean_anion_shifts_from_fluorite_A": {"tetragonal_along_a": 0.32, "polar_along_c": 0.151, "antipolar_along_c": 0.166}, "rms_shift_from_the_pure_phase_A": 0.32}, "r²SCAN": {"a_b_c_A": [5.242, 5.03, 5.078]}, "PBEsol": {"a_b_c_A": [5.207, 5.012, 5.056]}, "gap_eV": {"r²SCAN+rVV10": 4.13, "r²SCAN": 4.15, "PBEsol": 3.64, "HSE06": 5.27}, "lowest_sites_found": [{"what": "anion vacancy", "bonded_sites": ["Al", "Al", "Zr"], "nearest_dopant_A": 2.1, "nearest_vacancy_A": 3.0}, {"what": "anion vacancy", "bonded_sites": ["Al", "Zr", "Zr"], "nearest_dopant_A": 2.0, "nearest_vacancy_A": 3.0}]}, "monoclinic (P2₁/c)": {"search": "PET-MAD relaxed 187 starts, of which 170 kept this phase, and r²SCAN+rVV10 refined 7.", "r²SCAN+rVV10": {"a_b_c_A": [5.324, 5.116, 5.139], "angles_deg": [90.0, 90.0, 99.3], "volume_per_cation_site_A3": 34.53, "by_element": {"Al": {"coordination": 4.5, "bond_A": 1.844, "bader_charge_e": 2.58}, "Zr": {"coordination": 6.4, "bond_A": 2.128, "bader_charge_e": 2.68}, "O": {"coordination": 3.1, "bond_A": 2.084, "bader_charge_e": -1.38}}}, "r²SCAN": {"a_b_c_A": [5.338, 5.13, 5.154], "angles_deg": [90.0, 90.0, 99.5]}, "PBEsol": {"a_b_c_A": [5.305, 5.111, 5.146], "angles_deg": [90.0, 90.0, 99.7]}, "LDA": {"a_b_c_A": [5.262, 5.072, 5.104], "angles_deg": [90.0, 90.0, 99.7]}, "gap_eV": {"r²SCAN+rVV10": 4.28, "r²SCAN": 4.29, "PBEsol": 3.71, "LDA": 3.71, "HSE06": 5.38}, "last_filled_and_first_empty_levels'_shifts_from_the_polar_phase_eV": {"HSE06": [0.02, 0.13]}, "lowest_sites_found": [{"what": "anion vacancy", "bonded_sites": ["Al", "Al", "Zr"], "nearest_dopant_A": 2.0, "nearest_vacancy_A": 2.8}, {"what": "anion vacancy", "bonded_sites": ["Al", "Al", "Zr"], "nearest_dopant_A": 2.0, "nearest_vacancy_A": 2.8}]}, "antipolar orthorhombic (Pbca)": {"search": "PET-MAD relaxed 203 starts, of which 191 kept this phase, and r²SCAN+rVV10 refined 15.", "r²SCAN+rVV10": {"a_b_c_A": [5.222, 4.972, 5.05], "volume_per_cation_site_A3": 32.79, "by_element": {"Al": {"bond_A": 1.898, "bader_charge_e": 2.59}, "Zr": {"coordination": 6.6, "bond_A": 2.139, "bader_charge_e": 2.68}, "O": {"coordination": 3.2, "bond_A": 2.099, "bader_charge_e": -1.38}}}, "r²SCAN": {"a_b_c_A": [5.234, 4.985, 5.066]}, "PBEsol": {"a_b_c_A": [5.211, 4.967, 5.04]}, "LDA": {"a_b_c_A": [5.168, 4.932, 5.0]}, "gap_eV": {"r²SCAN+rVV10": 4.04, "r²SCAN": 4.05, "PBEsol": 3.55, "LDA": 3.55, "HSE06": 5.16}, "last_filled_and_first_empty_levels'_shifts_from_the_polar_phase_eV": {"HSE06": [0.09, -0.03]}, "lowest_sites_found": [{"what": "anion vacancy", "bonded_sites": ["Al", "Al", "Zr"], "nearest_dopant_A": 2.1, "nearest_vacancy_A": 2.9}, {"what": "anion vacancy", "bonded_sites": ["Al", "Al", "Zr", "Zr"], "nearest_dopant_A": 2.2, "nearest_vacancy_A": 2.9}]}, "tetragonal (P4₂/nmc)": {"search": "PET-MAD relaxed 171 starts, of which 171 kept this phase, and r²SCAN+rVV10 refined 18.", "r²SCAN+rVV10": {"a_b_c_A": [5.141, 5.029, 5.074], "volume_per_cation_site_A3": 32.8, "by_element": {"Al": {"coordination": 4.2, "bond_A": 1.805, "bader_charge_e": 2.58}, "Zr": {"coordination": 6.7, "bond_A": 2.152, "bader_charge_e": 2.69}, "O": {"coordination": 3.1, "bond_A": 2.091, "bader_charge_e": -1.38}}, "rms_shift_from_the_pure_phase_A": 0.28, "share_of_Hf_and_Zr_with_eight_bonds_of_those_that_vacancies_allow": 0.86}, "r²SCAN": {"a_b_c_A": [5.159, 5.039, 5.084]}, "PBEsol": {"a_b_c_A": [5.124, 5.02, 5.063]}, "LDA": {"a_b_c_A": [5.074, 4.983, 5.027]}, "gap_eV": {"r²SCAN+rVV10": 4.36, "r²SCAN": 4.36, "PBEsol": 3.87, "LDA": 3.89, "HSE06": 5.52}, "last_filled_and_first_empty_levels'_shifts_from_the_polar_phase_eV": {"HSE06": [-0.04, 0.21]}, "lowest_sites_found": [{"what": "anion vacancy", "bonded_sites": ["Zr", "Zr", "Zr", "Zr"], "nearest_dopant_A": 5.4, "nearest_vacancy_A": 5.6}, {"what": "anion vacancy", "bonded_sites": ["Al", "Zr", "Zr", "Zr"], "nearest_dopant_A": 2.1, "nearest_vacancy_A": 5.6}]}, "non-polar orthorhombic (Pbcn)": {"search": "PET-MAD relaxed 387 starts, of which 0 kept this phase, and r²SCAN+rVV10 refined 2.", "not_found": "In r²SCAN+rVV10 it relaxed to a structure nearer to the tetragonal phase. It ended 0.34 Å rms from the pure tetragonal phase, with 4 atoms over 0.7 Å from its sites, and 14% of the way to the antipolar phase. That end lies at -6.5 meV per formula unit from the polar phase."}}, "r²SCAN+rVV10_structure_of_the_polar_phase": {"cell_A": [[10.441, 0.0, 0.0], [0.0, 10.039, 0.0], [0.0, 0.0, 10.133]], "fractional_positions": {"Al": "0.0013 0.0036 0.0013; 0.0379 0.0163 0.5200; 0.2615 0.9926 0.7476; 0.6949 0.0264 0.7723", "Zr": "0.9843 0.2394 0.2450; 0.9885 0.2284 0.7499; 0.0060 0.4970 0.9991; 0.0123 0.5109 0.5000; 0.0044 0.7439 0.2339; 0.9974 0.7555 0.7629; 0.2300 0.0075 0.2531; 0.2507 0.2313 0.9952; 0.2586 0.2365 0.5044; 0.2376 0.5021 0.2469; 0.2321 0.5068 0.7476; 0.2539 0.7519 0.9893; 0.2688 0.7452 0.4930; 0.5023 0.0048 0.0023; 0.5200 0.0049 0.5062; 0.4821 0.2444 0.2487; 0.4847 0.2524 0.7479; 0.5119 0.5043 0.9996; 0.5167 0.5077 0.4932; 0.4887 0.7376 0.2428; 0.4893 0.7415 0.7465; 0.7351 0.0129 0.2407; 0.7612 0.2357 0.9858; 0.7685 0.2379 0.5003; 0.7463 0.5052 0.2551; 0.7424 0.5064 0.7513; 0.7620 0.7553 0.0039; 0.7687 0.7537 0.5140", "O": "0.1396 0.1484 0.1467; 0.1019 0.1385 0.3940; 0.1549 0.0842 0.6405; 0.0852 0.1252 0.9022; 0.0744 0.4032 0.1637; 0.1770 0.4023 0.4184; 0.0753 0.3935 0.6566; 0.1671 0.3900 0.9084; 0.1401 0.6398 0.1217; 0.1163 0.6392 0.3718; 0.1417 0.6540 0.6277; 0.1069 0.6274 0.8776; 0.0860 0.8988 0.1211; 0.1395 0.8931 0.4111; 0.1692 0.8685 0.8371; 0.3823 0.1077 0.1244; 0.3540 0.1076 0.3754; 0.4040 0.1206 0.6190; 0.3428 0.0962 0.8668; 0.3224 0.3453 0.1642; 0.4231 0.3457 0.4207; 0.3179 0.3448 0.6718; 0.4199 0.3412 0.9227; 0.3858 0.6110 0.1194; 0.3655 0.6101 0.3711; 0.3883 0.6147 0.6201; 0.3580 0.6104 0.8703; 0.3231 0.8499 0.1621; 0.4281 0.8515 0.4081; 0.3449 0.8690 0.6486; 0.4219 0.8463 0.9125; 0.6322 0.1469 0.1221; 0.6050 0.1379 0.3770; 0.6508 0.1380 0.6322; 0.5935 0.1360 0.8754; 0.5725 0.4105 0.1777; 0.6780 0.4052 0.4204; 0.5704 0.4118 0.6691; 0.6692 0.3991 0.9138; 0.6441 0.6396 0.1262; 0.6167 0.6463 0.3767; 0.6431 0.6437 0.6261; 0.6097 0.6440 0.8780; 0.5780 0.8986 0.1623; 0.6976 0.9096 0.4189; 0.6118 0.8962 0.6704; 0.6771 0.9126 0.9178; 0.8898 0.1027 0.0989; 0.8523 0.1257 0.3504; 0.9238 0.1354 0.5856; 0.8327 0.1168 0.8323; 0.8253 0.3495 0.1505; 0.9172 0.3757 0.3928; 0.8258 0.3543 0.6583; 0.9144 0.3518 0.9013; 0.8940 0.6112 0.1296; 0.8713 0.6494 0.3798; 0.8891 0.6185 0.6367; 0.8603 0.6258 0.8791; 0.8362 0.8501 0.1802; 0.9410 0.8708 0.5915; 0.9256 0.8670 0.9153"}}, "notes_on_the_results": {"doubts": ["The cell that is listed as the polar phase is strongly distorted, and lies 43% of the way to the tetragonal phase. The other energies count from it.", "In LDA, the polar phase relaxed to a structure nearer to the tetragonal phase. It ended 0.31 Å rms from the pure tetragonal phase, with 3 atoms over 0.7 Å from its sites, and 15% of the way to the antipolar phase.", "The cell that is listed as the monoclinic phase is strongly distorted, and lies 26% of the way to the tetragonal phase."]}, "run_times": ["one phase's search with PET-MAD, and its r²SCAN+rVV10 relaxations in our DFT code, 10 runs (94 atoms): 828 to 6,697 s each on 8 vCPUs (AMD EPYC, AMD EPYC 9755, Intel Xeon, Intel Xeon Platinum 8488C).", "tighter r²SCAN+rVV10 relaxations of the phases in our DFT code, 4 runs (94 atoms): 53 to 165 s each on 8 vCPUs (AMD EPYC 9755, Intel Xeon Platinum 8488C).", "r²SCAN+rVV10 single points in our DFT code, with a search for lower electronic states and Bader charges (94 atoms): 1,256 s on 8 vCPUs (AMD EPYC 9755).", "the phases, bands and saddle relaxed again in r²SCAN, in our DFT code, with steps from PET-MAD (94 atoms): 1,105 s on 8 vCPUs (AMD EPYC 9755).", "tighter r²SCAN relaxations of the phases in our DFT code (94 atoms): 210 s on 8 vCPUs (AMD EPYC 9755).", "r²SCAN single points in our DFT code, with a search for lower electronic states (94 atoms): 451 s on 8 vCPUs (AMD EPYC 9755).", "the phases, bands and saddle relaxed again in PBEsol, in our DFT code, with steps from PET-MAD (94 atoms): 950 s on 8 vCPUs (AMD EPYC 9755).", "tighter PBEsol relaxations of the phases in our DFT code (94 atoms): 188 s on 8 vCPUs (AMD EPYC 9755).", "PBEsol single points in our DFT code, with a search for lower electronic states (94 atoms): 90 s on 8 vCPUs (AMD EPYC 9755).", "the phases, bands and saddle relaxed again in LDA, in our DFT code, with steps from PET-MAD (94 atoms): 227 s on 8 vCPUs (AMD EPYC 9755).", "tighter LDA relaxations of the phases in our DFT code (94 atoms): 124 s on 8 vCPUs (AMD EPYC 9755).", "LDA single points in our DFT code, with a search for lower electronic states (94 atoms): 47 s on 8 vCPUs (AMD EPYC 9755).", "HSE06 single points in our DFT code, with a search for lower electronic states (94 atoms): 44 s on one H100."]}